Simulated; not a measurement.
{"formula": "MgGeP", "space_group": "P-3m1", "property": "orbital make-up of the electronic states", "method": {"name": "r²SCAN, with Löwdin's projections of the states", "program": "our DFT code", "known_error": "In our tests on 61 crystals, our DFT code and VASP agreed within 0.05 eV on a centre and 1 point on a share nine times in ten, but another choice of orbitals often changes a share by 10 to 60% of itself, and typically moves a centre by 0.1 eV, or by 0.3 for an early metal's d and 0.7 for a metal's p."}, "notes": ["Our DFT code projects the states on free atoms' orbitals, made orthogonal by Löwdin's method, and our own script averages over energy, so counts and shares are approximate.", "A shell's centre is the mean energy of the middle 80% of its filled states, over all its element's atoms, and its marks are the means around their 10% and 90% points. Its count includes its share of the bonds, so a formally empty shell has one too.", "Energies are from the Fermi level, and states are counted down to −17 eV. A shell may have gaps between its marks, so its centre is a mean and needn't be a level. Weight in a distant band can pull a mark far out, and the centre too.", "Densities of states are of both spins, and are converged to about 5%, except beside narrow peaks and in dips. Those at the Fermi level are averaged over about 0.1 eV, so beside a steep edge they take in its tail.", "The rest of the states lies in shells that aren't named, such as most elements' outer s, or in no orbital, as between the atoms. Most metals' empty p shells aren't projected on, so their neighbours' counts and shares take in part of that weight."], "structure": {"cell": {"a": 4.247, "c": 8.658}, "sites": [["Mg", "2d", "1/3", "2/3", 0.1279], ["Ge", "2d", "1/3", "2/3", 0.5468], ["P", "2d", "1/3", "2/3", 0.816]], "relaxed_in": "r²SCAN", "starting_structure": "a calculated one from the Alexandria database"}, "values": {"filled_shells": {"Ge 4s": {"electrons_per_atom": 1.4, "centre_eV": -9.26, "lower_mark_eV": -12.1, "upper_mark_eV": -4.7}, "Ge 4p": {"electrons_per_atom": 2.5, "centre_eV": null, "lower_mark_eV": null, "upper_mark_eV": -1.4}, "P 3p": {"electrons_per_atom": 4.6, "centre_eV": -2.71, "lower_mark_eV": -5.1, "upper_mark_eV": -1.1}}, "states_at_the_fermi_level_per_eV_per_atom": 0.056, "mean_states_per_eV_per_atom_in_ranges_from_the_fermi_level": {"−1.5 to 0 eV": 0.25, "−0.3 to 0 eV": 0.09, "0 to 0.3 eV": 0.03, "0 to 1.5 eV": 0.15}, "shares_at_the_fermi_level_percent": {"P 3p": 50, "Ge 4p": 42, "Ge 4s": 4, "the rest": 4}, "states_at_the_fermi_level_per_eV_per_atom_of_its_element": {"Ge 4s": 0.007, "Ge 4p": 0.071, "P 3p": 0.084}}, "ground_state": {"method": "r²SCAN", "program": "our DFT code", "energy_above_hull_meV_per_atom": 109, "magnetic_order": "none"}, "notes_on_the_results": {"notes": ["Part of Ge 4p lies far down, among the s bands, which pull its lower mark down to −9.9 eV, and can pull its centre too, which comes out at −4.18 eV, so neither is given as a value.", "Within 1.5 eV of the Fermi level the density of states, per eV and atom and averaged over about 0.1 eV, is highest (0.49) at the lower end of that range. Within 1.5 eV of the Fermi level it is lowest (0.027) at +0.20 eV.", "The remaining notes are on the crystal's structure and ground state.", "The crystal's relaxation began in space group C2/m with 6 atoms in the primitive cell, and ended within 0.03 Å of the higher symmetry of space group P-3m1."]}, "run_times": {"this_property": ["Our DFT code, r²SCAN single point with density of states (6 atoms, 400 k-points, 2,592-point k-mesh for the density of states): 18 s on 16 vCPUs (AMD EPYC)."]}}